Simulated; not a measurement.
{"formula": "SrIrPd2Ga4", "space_group": "R-3m", "property": "orbital make-up of the electronic states", "method": {"name": "r²SCAN, with Löwdin's projections of the states", "program": "our DFT code", "known_error": "In our tests on 61 crystals, our DFT code and VASP agreed within 0.05 eV on a centre and 1 point on a share nine times in ten, but another choice of orbitals often changes a share by 10 to 60% of itself, and typically moves a centre by 0.1 eV, or by 0.3 for an early metal's d and 0.7 for a metal's p."}, "notes": ["Our DFT code projects the states on free atoms' orbitals, made orthogonal by Löwdin's method, and our own script averages over energy, so counts and shares are approximate.", "A shell's centre is the mean energy of the middle 80% of its filled states, over all its element's atoms, and its marks are the means around their 10% and 90% points. Its count includes its share of the bonds, so a formally empty shell has one too.", "Energies are from the Fermi level, and states are counted down to −12 eV, or −17 for Ga 4s and Ga 4p. A shell may have gaps between its marks, so its centre is a mean and needn't be a level. Weight in a distant band can pull a mark far out, and the centre too.", "Densities of states are of both spins, and are converged to about 5%, except beside narrow peaks and in dips. Those at the Fermi level are averaged over about 0.1 eV, so beside a steep edge they take in its tail.", "The rest of the states lies in shells that aren't named, such as most elements' outer s, or in no orbital, as between the atoms. Most metals' empty p shells aren't projected on, so their neighbours' counts and shares take in part of that weight.", "The empty d shell of Sr is projected on for the shares, and not for the counts.", "The d shell of Sr is wide enough to take in part of the neighbours' states, so its weight at the Fermi level can be too high.", "These states are calculated without spin–orbit coupling, which would split Ir 5d."], "structure": {"cell": {"a": 4.25, "c": 28.352}, "sites": [["Sr", "3a", 0, 0, 0], ["Ir", "3b", 0, 0, 0.5], ["Pd", "6c", 0, 0, 0.2304], ["Ga", "6c", 0, 0, 0.1355], ["Ga", "6c", 0, 0, 0.4072]], "relaxed_in": "r²SCAN", "starting_structure": "a calculated one from the Alexandria database"}, "values": {"filled_shells": {"Ir 5d": {"electrons_per_atom": 8.1, "centre_eV": -3.13, "lower_mark_eV": -6.0, "upper_mark_eV": -1.2}, "Pd 4d": {"electrons_per_atom": 9.3, "centre_eV": -3.59, "lower_mark_eV": -5.5, "upper_mark_eV": -2.0}, "Ga 4s": {"electrons_per_atom": 1.2, "centre_eV": -6.7, "lower_mark_eV": -9.6, "upper_mark_eV": -1.8}, "Ga 4p": {"electrons_per_atom": 2.2, "centre_eV": -3.48, "lower_mark_eV": -8.0, "upper_mark_eV": -0.6}}, "states_at_the_fermi_level_per_eV_per_atom": 0.46, "mean_states_per_eV_per_atom_in_ranges_from_the_fermi_level": {"−1.5 to 0 eV": 0.42, "−0.3 to 0 eV": 0.47, "0 to 0.3 eV": 0.33, "0 to 1.5 eV": 0.35}, "shares_at_the_fermi_level_percent": {"Ga 4p": 39, "Ir 5d": 18, "Pd 4d": 16, "Sr 4d": 12, "Ga 4s": 9, "the rest": 6}, "states_at_the_fermi_level_per_eV_per_atom_of_its_element": {"Sr 4d": 0.43, "Ir 5d": 0.67, "Pd 4d": 0.3, "Ga 4s": 0.079, "Ga 4p": 0.35}}, "ground_state": {"method": "r²SCAN", "program": "our DFT code", "energy_above_hull_meV_per_atom": 100, "magnetic_order": "none"}, "notes_on_the_results": {"notes": ["Within 1.5 eV of the Fermi level the density of states, per eV and atom and averaged over about 0.1 eV, is highest (0.65) at the lower end of that range. Within 1.5 eV of the Fermi level it is lowest (0.27) at +0.35 eV."]}, "run_times": {"this_property": ["Our DFT code, r²SCAN single point with density of states, 2 runs (8 atoms, 10×10×10 k-mesh, 18×18×18 k-mesh for the density of states): 27 to 32 s each on 16 vCPUs (AMD EPYC).", "Of these, the runs added for the analysis of the shells (methods run: r²SCAN) used 7.2 vCPU-minutes.", "Of these, the runs added for the analysis of the Fermi level (methods run: r²SCAN) used 8.5 vCPU-minutes.", "A calculation may also rest on runs that weren't added for it."]}}